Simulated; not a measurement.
{"material": "amorphous SiO₂/largely crystalline HfO₂ with an oxide layer of 75% Sc and 25% Y", "family": "dipole layers between amorphous silica and largely crystalline hafnia", "design": {"dopant": "Y", "codopant": "Sc", "share": 75}, "added_cations_1e14_per_cm2": {"Sc": 5.44, "Y": 1.81}, "method": "Learned potentials made this structure. NEP89 quenched the two films, and PET-MAD relaxed them, and then, with every mass set to 25 u, melted the middle of the stack at 5000 K, held it at 3200 K for 4.5 ps, cooled it to 1400 K in 9 ps and then to 100 K, and relaxed it. r²SCAN at 500 eV (PAW, Γ point, dipole correction) then relaxed it for up to 12 steps, towards 0.12 eV/Å. Atoms tagged 0 stayed where the potentials put them, and those tagged 2 moved as one body. The undoped stacks' and crystalline oxides' values were calculated beforehand in the DFT code, with the same PAW files. A threshold shift is the vacuum step of a blank, which is the same stack with a layer of HfO₂, less this stack's.", "check_against_measurements": "This method missed its check: for six elements, differences between mean shifts were 0.32 V off, where 0.25 was allowed and predicting no change gives 0.44. That supports a large change's direction, and not its size. The other quantities are unchecked. Measured with Sc alone, in other stacks: −0.05 V for a whole film of its oxide, with fixed charge taken out (Adachi et al., ECS Transactions 11(4), 157, 2007). Measured with Y alone, in other stacks: −0.14 V for 0.1 nm of its oxide, and −0.22 V for 0.7 nm (Zheng et al., IEEE Transactions on Electron Devices, 2022).", "limits": "There is no silicon channel, gate metal or fixed charge, and the layer was put at the interface by hand. The potentials have no explicit long-range electrostatics. PET-MAD's energies favour large dipoles more than r²SCAN's do, so it probably exaggerates differences between layers. The slab's free faces can set its gap. The melt's height is fixed by an assumed volume for each oxide, which the added thickness mostly repeats.", "note": "This is one small glass. Its step scatters from glass to glass by 0.6 to 1.2 V, depending on the layer, so only the mean of many is a prediction. A state's shares are as the DFT code divides it among the atoms, and another division would give other shares.", "zero_of_the_shifts": "The blank only adds HfO₂ to HfO₂, which should shift nothing, yet its vacuum step lies 0.26 ± 0.05 V from that of the stack with no layer, for an unknown cause. So the zero of these shifts is unsure by about that much, and those from the blank were mostly more negative than the measured ones. This layer's mean shift is negative from the blank and positive from the stack with no layer, so the calculation doesn't show which way it moves a threshold.", "threshold_shift_of_all_cells_V": {"mean": -0.136, "standard_error": 0.066, "cells": 128, "mean_from_the_stack_with_no_layer": 0.129}, "r2SCAN": {"vacuum_step_hafnia_less_silica_eV": -0.21, "slab_gap_eV": 3.657, "highest_filled_state_shares": {"O": 0.95, "Si": 0.0, "Hf": 0.05, "Sc": 0.0, "Y": 0.0}, "lowest_empty_state_shares": {"O": 0.22, "Si": 0.02, "Hf": 0.02, "Sc": 0.74, "Y": 0.0}, "threshold_shift_V": -0.74, "largest_force_left_eV_per_angstrom": 0.359, "dopants": {"Sc": {"effective_coordination_number": 4.84, "oxygen_bond_angstrom": 2.094, "share_of_its_oxygens_on_Si": 0.29, "share_of_its_oxygens_on_Hf": 0.67}, "Y": {"effective_coordination_number": 5.3, "oxygen_bond_angstrom": 2.283, "share_of_its_oxygens_on_Si": 0.45, "share_of_its_oxygens_on_Hf": 0.64}}, "Si_O_Si_bridges": 42, "oxygens_on_one_Si": 12, "O_O_bonds": 0}, "structure_from_the_learned_potentials": {"cell_angstrom": [10.5, 10.5, 29.0], "elements": "O O O O Si O O Si O O O Si O O Si O O Si O O O O O O O O O O Si O Si O Si O O Si O Si O O O O Si O Si O O Si O O Si Si Si O O Si O O O O O Si Si O Si Si O Si Si Si O O O O O O O O O O Hf Hf Hf Hf Hf O Hf O O Hf Hf O O O O O O O O Hf O O O Hf Hf O Hf O O Hf Hf O Hf O O Hf O O O O O O Hf O O Hf Hf Hf O O Hf Hf Hf O Hf O O O O O O O O O O O O O O Sc Sc Sc Y Sc O Sc O O O O O O Sc Y", "tags": "01000010101100001000110010110110011101110110101010101000111111100011011021212121222121112212122222112212122111122221211112211211211122221111122111111111111111111111", "positions_angstrom": [[1.927, 1.31, 7.867], [9.057, 7.813, 12.382], [3.949, 4.829, 6.096], [0.362, 1.265, 5.746], [1.901, 1.433, 6.234], [4.692, 8.739, 5.612], [3.66, 6.763, 12.062], [2.369, 4.428, 6.226], [0.885, 9.397, 12.367], [0.579, 6.617, 7.67], [0.674, 2.595, 9.914], [7.628, 3.968, 11.735], [9.398, 4.539, 7.447], [5.057, 4.369, 8.297], [8.849, 8.543, 6.292], [2.846, 0.21, 5.72], [8.866, 3.477, 10.85], [0.757, 1.27, 8.984], [10.086, 7.746, 5.571], [2.122, 8.178, 6.091], [4.367, 9.089, 12.387], [6.307, 7.508, 12.059], [7.41, 8.107, 5.659], [7.438, 3.297, 8.672], [5.099, 2.296, 9.597], [5.612, 6.641, 6.906], [4.773, 7.941, 9.85], [10.384, 8.116, 10.188], [5.364, 5.053, 6.866], [1.82, 1.345, 12.4], [3.282, 2.134, 12.541], [6.166, 9.104, 7.73], [8.04, 3.655, 7.195], [0.52, 4.005, 12.234], [0.19, 5.083, 9.811], [8.9, 8.322, 9.485], [9.86, 1.13, 8.179], [7.845, 7.262, 16.253], [2.464, 0.546, 15.894], [9.671, 0.811, 11.785], [2.357, 2.89, 5.673], [5.315, 5.017, 14.189], [7.804, 7.009, 11.703], [6.804, 4.389, 6.385], [0.737, 0.386, 11.662], [1.598, 4.3, 7.682], [4.48, 1.274, 11.901], [5.981, 8.136, 6.422], [7.079, 1.331, 11.049], [1.528, 5.65, 5.471], [5.504, 1.184, 10.672], [9.491, 1.085, 6.592], [5.994, 3.589, 9.336], [8.904, 10.156, 6.14], [3.611, 9.394, 7.918], [0.962, 7.053, 6.153], [3.234, 3.658, 12.06], [8.324, 9.692, 10.167], [7.998, 7.084, 10.088], [1.096, 0.141, 10.091], [6.327, 4.222, 10.794], [8.157, 0.172, 11.509], [4.78, 7.808, 11.479], [8.875, 8.168, 7.866], [4.966, 9.235, 8.809], [0.256, 5.11, 8.185], [1.075, 6.997, 12.465], [10.434, 3.755, 10.757], [3.306, 9.262, 6.319], [0.067, 8.033, 11.807], [5.302, 10.341, 9.871], [8.444, 2.309, 6.372], [2.532, 6.471, 23.467], [7.376, 6.829, 14.758], [2.528, 1.222, 23.469], [2.223, 2.143, 18.44], [6.03, 8.911, 23.525], [9.801, 7.758, 19.23], [4.277, 1.261, 21.515], [1.153, 5.609, 17.442], [9.531, 5.1, 21.995], [4.28, 2.514, 23.099], [0.781, 7.763, 23.097], [0.742, 9.346, 19.385], [7.779, 7.764, 23.097], [7.167, 2.728, 18.466], [2.812, 4.034, 17.948], [1.969, 5.17, 14.305], [7.779, 1.264, 21.514], [0.78, 2.513, 23.098], [8.12, 1.211, 19.321], [2.531, 8.912, 23.529], [9.428, 5.274, 19.858], [0.782, 3.985, 21.709], [0.776, 1.262, 21.513], [2.53, 3.663, 23.527], [9.529, 6.468, 23.467], [7.777, 6.513, 21.512], [5.959, 0.251, 19.813], [0.873, 1.52, 16.934], [6.028, 6.47, 23.467], [9.53, 3.659, 23.52], [2.028, 7.742, 19.263], [2.532, 10.35, 22.0], [0.689, 6.194, 19.362], [6.03, 1.221, 23.469], [6.03, 5.1, 21.996], [4.494, 0.428, 17.652], [7.488, 6.177, 17.456], [5.974, 4.234, 17.959], [2.735, 9.157, 16.536], [7.78, 9.237, 21.709], [6.03, 10.35, 21.999], [9.531, 8.908, 23.52], [6.031, 3.662, 23.524], [7.876, 6.663, 19.439], [4.278, 6.511, 21.51], [1.732, 7.87, 15.292], [3.614, 2.26, 14.12], [4.488, 3.19, 19.022], [1.638, 3.325, 16.173], [4.28, 3.984, 21.71], [4.28, 7.762, 23.097], [9.636, 1.78, 17.965], [4.155, 8.396, 17.766], [7.78, 2.514, 23.098], [0.495, 6.277, 15.684], [3.966, 1.29, 19.397], [4.28, 9.235, 21.71], [2.397, 5.064, 19.761], [7.217, 4.824, 14.46], [5.961, 9.484, 18.086], [9.532, 10.35, 21.997], [0.784, 9.236, 21.711], [2.53, 5.099, 21.997], [7.78, 3.986, 21.708], [6.325, 5.277, 19.721], [6.17, 0.693, 15.312], [7.613, 0.123, 17.767], [7.065, 3.796, 16.122], [4.355, 3.33, 16.515], [9.53, 1.218, 23.47], [0.779, 6.511, 21.513], [0.977, 9.916, 17.523], [9.465, 7.409, 16.233], [7.947, 5.506, 12.3], [9.71, 4.891, 14.907], [7.558, 10.007, 12.814], [4.268, 5.558, 17.811], [3.728, 4.174, 14.785], [4.161, 6.963, 19.222], [0.415, 3.444, 14.422], [8.0, 1.782, 16.267], [2.179, 5.304, 12.29], [7.49, 3.264, 13.164], [4.366, 1.351, 15.811], [3.987, 9.06, 14.918], [6.246, 7.944, 19.337], [6.9, 8.578, 16.424], [2.511, 10.395, 19.911], [9.579, 10.394, 19.943], [10.071, 1.852, 15.299], [2.782, 8.303, 13.422], [6.15, 9.248, 14.242]]}, "structure_after_r2SCAN": {"cell_angstrom": [10.5, 10.5, 29.0], "elements": "O O O O Si O O Si O O O Si O O Si O O Si O O O O O O O O O O Si O Si O Si O O Si O Si O O O O Si O Si O O Si O O Si Si Si O O Si O O O O O Si Si O Si Si O Si Si Si O O O O O O O O O O Hf Hf Hf Hf Hf O Hf O O Hf Hf O O O O O O O O Hf O O O Hf Hf O Hf O O Hf Hf O Hf O O Hf O O O O O O Hf O O Hf Hf Hf O O Hf Hf Hf O Hf O O O O O O O O O O O O O O Sc Sc Sc Y Sc O Sc O O O O O O Sc Y", "tags": "01000010101100001000110010110110011101110110101010101000111111100011011021212121222121112212122222112212122111122221211112211211211122221111122111111111111111111111", "positions_angstrom": [[1.927, 1.31, 7.867], [9.088, 7.714, 12.35], [3.949, 4.829, 6.096], [0.362, 1.265, 5.746], [1.901, 1.433, 6.234], [4.692, 8.739, 5.612], [3.704, 6.684, 12.01], [2.369, 4.428, 6.226], [0.854, 9.352, 12.316], [0.579, 6.617, 7.67], [0.629, 2.598, 9.884], [7.574, 3.908, 11.761], [9.398, 4.539, 7.447], [5.057, 4.369, 8.297], [8.849, 8.543, 6.292], [2.846, 0.21, 5.72], [8.834, 3.416, 10.905], [0.757, 1.27, 8.984], [10.086, 7.746, 5.571], [2.122, 8.178, 6.091], [4.33, 9.042, 12.244], [6.299, 7.503, 11.983], [7.41, 8.107, 5.659], [7.438, 3.297, 8.672], [5.112, 2.22, 9.523], [5.612, 6.641, 6.906], [4.782, 7.874, 9.76], [10.36, 8.123, 10.132], [5.364, 5.053, 6.866], [1.761, 1.343, 12.315], [3.169, 2.256, 12.337], [6.166, 9.104, 7.73], [8.04, 3.655, 7.195], [0.509, 4.01, 12.187], [0.119, 5.078, 9.797], [8.862, 8.299, 9.476], [9.86, 1.13, 8.179], [7.808, 7.34, 15.966], [2.171, 0.449, 15.504], [9.642, 0.764, 11.72], [2.357, 2.89, 5.673], [5.259, 5.021, 14.291], [7.797, 6.952, 11.694], [6.804, 4.389, 6.385], [0.706, 0.348, 11.621], [1.598, 4.3, 7.682], [4.426, 1.318, 11.905], [5.981, 8.136, 6.422], [7.033, 1.296, 11.079], [1.528, 5.65, 5.471], [5.459, 1.167, 10.683], [9.491, 1.085, 6.592], [5.975, 3.547, 9.324], [8.904, 10.156, 6.14], [3.611, 9.394, 7.918], [0.962, 7.053, 6.153], [3.09, 3.596, 11.477], [8.261, 9.669, 10.121], [7.995, 7.042, 10.074], [1.089, 0.113, 10.055], [6.279, 4.139, 10.804], [8.133, 0.134, 11.47], [4.771, 7.74, 11.385], [8.875, 8.168, 7.866], [4.966, 9.235, 8.809], [0.256, 5.11, 8.185], [1.128, 6.945, 12.29], [10.39, 3.744, 10.736], [3.306, 9.262, 6.319], [0.069, 7.978, 11.734], [5.264, 10.288, 9.927], [8.444, 2.309, 6.372], [2.175, 6.306, 23.149], [7.302, 6.858, 14.498], [2.171, 1.056, 23.152], [1.886, 1.9, 18.204], [5.672, 8.746, 23.208], [9.444, 7.618, 18.919], [3.92, 1.096, 21.198], [0.814, 5.496, 17.169], [9.173, 4.934, 21.677], [3.923, 2.349, 22.782], [0.424, 7.598, 22.779], [0.421, 9.2, 19.072], [7.422, 7.599, 22.779], [6.919, 2.831, 18.698], [2.464, 3.797, 17.816], [1.911, 5.121, 14.205], [7.422, 1.098, 21.197], [0.423, 2.348, 22.78], [7.924, 1.175, 18.95], [2.173, 8.746, 23.211], [9.101, 5.121, 19.546], [0.424, 3.82, 21.391], [0.419, 1.097, 21.196], [2.173, 3.497, 23.209], [9.172, 6.303, 23.15], [7.42, 6.348, 21.195], [5.512, 0.04, 19.491], [0.645, 1.362, 16.607], [5.671, 6.305, 23.149], [9.173, 3.494, 23.203], [1.667, 7.606, 18.902], [2.175, 10.184, 21.682], [0.356, 6.07, 19.06], [5.672, 1.056, 23.152], [5.673, 4.935, 21.678], [4.085, 0.185, 17.269], [7.47, 6.178, 17.074], [5.654, 3.893, 17.757], [2.566, 9.122, 16.36], [7.422, 9.071, 21.392], [5.673, 10.185, 21.682], [9.173, 8.743, 23.203], [5.673, 3.496, 23.206], [7.615, 6.544, 19.104], [3.921, 6.346, 21.192], [1.671, 7.801, 15.067], [3.353, 2.602, 13.908], [4.124, 2.98, 18.832], [1.466, 3.217, 16.032], [3.922, 3.819, 21.392], [3.922, 7.597, 22.779], [9.317, 1.67, 17.538], [3.971, 8.148, 17.495], [7.423, 2.349, 22.78], [0.363, 6.257, 15.427], [3.65, 1.041, 19.097], [3.923, 9.069, 21.393], [2.067, 4.914, 19.482], [7.178, 4.804, 14.516], [5.679, 9.376, 17.77], [9.174, 10.184, 21.68], [0.427, 9.071, 21.393], [2.173, 4.934, 21.679], [7.422, 3.821, 21.39], [5.776, 5.32, 19.28], [5.938, 0.629, 14.874], [7.124, 0.3, 17.406], [6.964, 3.573, 16.061], [4.262, 2.948, 16.365], [9.173, 1.052, 23.152], [0.422, 6.345, 21.195], [0.74, 9.816, 17.226], [9.413, 7.539, 15.889], [7.883, 5.449, 12.282], [9.592, 4.845, 14.714], [7.604, 9.935, 12.782], [3.863, 5.264, 17.28], [3.66, 4.351, 15.066], [4.041, 6.673, 18.879], [0.385, 3.4, 14.245], [7.824, 1.568, 15.673], [2.248, 5.228, 12.209], [7.38, 3.231, 13.204], [4.093, 1.2, 15.347], [3.864, 9.098, 14.754], [6.093, 7.879, 19.005], [6.822, 8.614, 16.173], [2.186, 10.194, 19.602], [9.241, 10.233, 19.603], [9.967, 1.762, 14.927], [2.698, 8.301, 13.281], [6.019, 9.13, 14.004]]}, "run_times": ["melt and quench of 2 cells with the learned potential PET-MAD, 64 runs (164 atoms): 3,015 to 5,520 s each on 4 vCPUs (AMD EPYC, Intel Xeon).", "r²SCAN relaxation, 128 runs (164 atoms): 101 to 997 s each on 16 vCPUs (AMD EPYC, Intel Xeon).", "HSE06 single point, 4 runs (164 atoms): 421 to 898 s each on 16 vCPUs (AMD EPYC, Intel Xeon)."]}